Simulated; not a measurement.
{"film": "amorphous In–Ga–Zn oxide (In:Ga:Zn = 2:2:1)", "defect": "one F in place of an O", "series": "F atoms in place of O in amorphous In–Ga–Zn oxide (In:Ga:Zn = 2:2:1), from site to site", "method": "Plane-wave PAW DFT in our DFT code, at the one k-point (¼, ¼, ¼) and at the film's own fixed lattice. r²SCAN found the structures, with the middle of a smooth cutoff at 330 eV in the searches and then at 540 eV. HSE06, DD-PBE0 and HISS are single points at those structures, at 510 eV. DD-PBE0 has 1/ε∞ = 0.278 of exact exchange, by the film's calculated ε∞, and HISS is a double range-separated hybrid. An even number of electrons was relaxed without spin, and then tested for a lower magnetic state in r²SCAN, but not in the hybrids. \"HSE06, relaxed\" is no single point, but has each structure converged again in HSE06. At each charge DFT relaxed starting structures about the site. Where a first round of those gave a form of the wanted sort, with an even number of electrons, a learned potential proposed more. The lowest form of that sort was taken, which needn't be the lowest in the cell. Where hops were searched, it then settled, step by step, into any lower minimum that it reaches with its charge kept, either over less than 0.2 eV or, if that minimum is no hop away, by a way no higher than its lowest hop. The film wasn't annealed about it. At +1 it's the ion F⁻ at the chosen O's site, or within 2.5 Å of it. At −1, r²SCAN searched for a form that traps two further electrons on metals, of which one lies within 4.2 Å of that site or of the ion. Where there is none, or the level (+1/−1) lies over the conduction edge, it's a shallow donor as far as this search shows, and any such trap is at most metastable. Its starts had the ion at or beside its site, so that form and level are for an ion that has had no time to diffuse away. Parting into a neutral vacancy and a distant ion is often lower, and is estimated apart, where both were calculated. That adds the vacancy's formation energy to that of the added ion that is its cell's lowest in r²SCAN, with no interaction or barrier. Charge 0 wasn't searched, since all three traps of one electron that we tested gave it to the band in a larger cell. A formation energy has the Fermi level at the same method's conduction edge, counts F from ½F₂ and O from ½O₂ at rest, and has Kumagai and Oba's correction for a charge's images. A level (q/q′) is the Fermi level at which those charges' lowest forms tie. Unless they say otherwise, levels are counted from the same method's conduction edge in the perfect cell, with its atoms at rest, so a positive one is in the band. The valence edge is that cell's highest filled level, and a level under it means that the holes would rather be in the band. Two charges' forms may lie at different places, and what is calculated from both then includes the energy of that move. The edges are from a 2×2×2 mesh through Γ. Electrons that spread over more than a quarter of the atoms are the band's, and give no value. Atoms' charges and spins, lengths and harmonic wavenumbers are r²SCAN's, the last with all but the defect's own atoms held. A free energy adds the ideal gases, those atoms' modes and an O₂'s spin states, less the chosen O's three modes for each O of the film that those atoms include or replace, and no other change in the film's vibrations or edges. To see whether the glass itself had relaxed, each of r²SCAN's forms was undone and relaxed, which can miss a gain. A form one hop away wasn't, and may include one. It's the end of a hop that was recorded, and others may end lower. In, Ga and Zn count as bonded to O, F or N within 2.65, 2.35 and 2.5 Å, and to Cl within 0.35 more. Two anions are bonded within 2.1 Å, or 2.3 with Cl. A metal's count of O leaves out an added O₂. Its bond to O is broken or made if it passes that length by 0.15 Å on both sides. Coordinates are in Å from the middle of the defect's anions, or from the O that has most of a lone hole, as are a form's distances to the chosen site and to other forms. The film's change leaves out any atom that is added or taken out, with its bonds.", "film's_making": "The film is modelled by 8 cubic, periodic and stoichiometric cells of 168 atoms, with no surface and no hydrogen of their own. A learned potential cooled each from a melt, at 10 K/ps from 1,900 to 700 K, at no pressure. r²SCAN relaxed the cells to zero pressure, though a cube keeps a shear stress of about 1 GPa, and aged them: it put a vacancy (neutral, and +2) or a proton at each O, or a hydride beside each metal atom, relaxed, undid that and relaxed again, and kept any form that was over 0.04 eV lower with no O–O or metal–metal bond. A wider search can still find lower ones. A sputtered or ALD film isn't made so, and its structure may differ.", "known_errors": "At 30 sites of ten such defects in three compositions, r²SCAN's search was repeated with up to twice the starts and other random shakes. Of their 55 forms, 51 kept their energy within 0.05 eV. The other four differed by 0.3 to 0.5 eV (20 to 35% of r²SCAN's mean gap), two each way, so a search can miss a lower form. The two that fell were among the five traps beside F or Cl, so the level (+1/−1) may well be too high, there by 0.15 eV. In cells four times as large, relaxed again in r²SCAN at the lower cutoff and with no new search, 55 formation energies moved by 0.13 eV, and 39 levels by 0.12 (root mean squares; both about 9% of that gap). Those of charged added O, of two holes and of two trapped electrons moved by up to 0.5. At the same structures, 16 r²SCAN levels differed in VASP by 0.04 eV, and 47 formation energies by 0.08 (root mean squares; 3 and 6% of that gap). From each method's conduction edge, 27 two-electron levels of added O, and of N, F or Cl in an O's place, lay on average 0.60 eV higher in r²SCAN than in the RPA with G₀W₀'s edge, and 0.42 higher in HSE06 (20 and 14% of G₀W₀'s gap). DD-PBE0's and HISS's differed from the RPA's by 2 and 4% of it (root mean squares).", "lab_check": "No energy or level of this defect in an amorphous film was compared with a measurement, so those and their trends with composition are unchecked. In crystals, the enthalpies of making ZnF₂ and GaF₃ from their metals' oxides and F₂, with O₂ given off, were compared with measured ones, at 298 K and with r²SCAN's harmonic modes. HSE06's were 2.5% off (0.05 eV for each F; a root mean square), within our bar of 0.2 eV, r²SCAN's and DD-PBE0's 3%, and HISS's 6%. In crystalline In₂O₃ and ZnO, r²SCAN's search found no form that traps further electrons. That agrees with measured films of In₂O₃ and (Mg,Zn)O, in which F is a shallow donor, though most of their F gives no carrier. HSE06's gap of amorphous InGaZnO₄ is 21% under measured ones, and DD-PBE0's and HISS's are 8 to 9% over.", "cell": {"atoms": "In28 Ga28 Zn14 O98", "side_Å": 13.07, "film's_density_g/cm³": 5.88}, "site": "cell 4, site 80 (In2Ga), an O that was chosen at random, apart from its cell's others", "that_O_in_the_perfect_film": {"its_metals_(and_how_many_O_each_has)": "Ga at 1.79 Å (4 O), In at 2.10 Å (6 O), In at 2.12 Å (6 O)", "Bader_charge_e": -1.3, "electron's_potential_energy_over_the_mean_at_O_eV": 0.16, "atoms_within_3.5_Å_of_it_xyz": "O 0.00 0.00 0.00; Ga -1.18 1.34 0.08; In 1.71 -0.40 -1.15; In 0.64 -1.38 1.49; O 2.54 -0.23 0.97; O 1.01 -2.50 -0.51; O -2.44 0.71 1.34; O -2.05 1.68 -1.53; O -1.40 -2.30 1.49; O -0.50 3.00 0.51; O -1.88 -1.86 -1.75; O 0.67 -0.03 3.13; O 0.74 -1.13 -3.01; Ga -2.83 -1.09 1.39; O 2.73 1.35 -1.71"}, "cell's_gap_eV": {"r²SCAN": 1.61, "HSE06": 2.73, "DD-PBE0": 3.7, "HISS": 3.65, "HSE06, relaxed": 2.79}, "calculated_static_permittivity_in_the_correction": 12.5, "charges": [{"charge": "+1", "starting_structures": "24", "it_is": "a fluoride ion", "its_anions": [{"atom": "F", "its_metals_(and_how_many_O_each_has)": "Ga at 1.86 Å (3 O), In at 2.28 Å (5 O), In at 2.37 Å (5 O)", "Bader_charge_e": -0.79}], "from_the_chosen_site_Å": 0.14, "film's_change": {"furthest_move": "Ga by 0.20 Å"}, "atoms_within_3.5_Å_xyz": "F 0.00 0.00 0.00; Ga -1.28 1.35 0.14; In 1.88 -0.59 -1.14; In 0.76 -1.57 1.61; O 2.50 -0.37 0.96; O 1.06 -2.51 -0.38; O -2.37 0.59 1.41; O -2.03 1.54 -1.52; O -0.43 2.90 0.51; O -1.30 -2.37 1.53; O -1.80 -1.94 -1.70; O 0.69 -0.12 3.15; O 0.84 -1.27 -2.94; Ga -2.77 -1.21 1.45; O 2.76 1.23 -1.66", "its_own_atoms'_wavenumbers_cm⁻¹": [489, 214, 186], "formation_energy_eV": {"r²SCAN": -0.78, "HSE06": -0.55, "DD-PBE0": -0.15, "HISS": -0.19, "HSE06, relaxed": -0.52}, "of_which_the_images'_correction_in_r²SCAN_eV": 0.12, "to_add_for_a_free_energy_eV": {"against": "1 bar of F₂ and 0.2 bar of O₂", "100 °C": -0.07, "250 °C": -0.1}}, {"charge": "−1", "starting_structures": "39, of which 21 shared their charge with a band, or had no bond to hold it and 1 trapped their charge on other atoms", "it_is": "a fluoride ion, with two electrons trapped near it", "its_anions": [{"atom": "F", "its_metals_(and_how_many_O_each_has)": "Ga at 1.81 Å (3 O), In at 2.16 Å (4 O)", "Bader_charge_e": -0.8}], "trapped_electrons": {"of_the_highest_filled_level": "In with 3 O has 26% (and gains 0.82 e), In with 4 O has 10% (and gains 0.26 e)", "closest_of_those_metals": "In–In at 2.84 Å, against 3.01 in the perfect film"}, "from_the_chosen_site_Å": 0.96, "film's_change": {"furthest_move": "O by 0.96 Å", "move_over_0.5_Å": "4 O", "bonds_broken": "2 In–O, 1 Ga–O and 3 Zn–O", "bonds_made": "2 In–O and 1 Ga–O"}, "atoms_within_3.5_Å_xyz": "F 0.00 0.00 0.00; Ga -1.32 0.95 0.78; In 1.88 -1.05 -0.18; O -2.15 1.25 -0.82; O -0.52 2.49 1.31; O 0.81 -1.63 -2.21; In 0.61 -1.99 2.18; O 0.51 2.15 -2.07; Ga -1.15 1.50 -2.39; O 2.81 0.68 -0.96; O -1.77 -2.39 -0.93; O -2.37 0.15 2.07", "its_own_atoms'_wavenumbers_cm⁻¹": [558, 174, 111], "trapped_electrons'_Kohn–Sham_level_from_the_conduction_edge_eV": {"r²SCAN": -0.53, "HSE06": -1.12, "DD-PBE0": -1.98, "HISS": -1.6, "HSE06, relaxed": -1.2}, "formation_energy_eV": {"r²SCAN": 0.91, "HSE06": 0.68, "DD-PBE0": 0.28, "HISS": 0.45, "HSE06, relaxed": 0.62}, "of_which_the_images'_correction_in_r²SCAN_eV": 0.1, "to_add_for_a_free_energy_eV": {"against": "1 bar of F₂ and 0.2 bar of O₂", "100 °C": -0.09}}], "between_the_charges'_forms_in_r²SCAN_Å": {"+1 and −1": 0.8}, "levels_from_the_conduction_edge_eV": {"(+1/−1)": {"r²SCAN": 0.85, "HSE06": 0.62, "DD-PBE0": 0.22, "HISS": 0.32, "HSE06, relaxed": 0.57}}, "stablest_of_these_charges_at_the_conduction_edge,_before_any_hop": {"r²SCAN": "+1", "HSE06": "+1", "DD-PBE0": "+1", "HISS": "+1", "HSE06, relaxed": "+1"}, "those_methods_agree_on_it": true, "notes": ["At charge −1, in r²SCAN, the highest filled level lies within 0.55 eV of the conduction edge, so in a larger cell the band may take its electrons.", "In r²SCAN, HSE06, DD-PBE0, HISS and relaxed HSE06 it's a shallow donor here, unless the ion can leave its site behind, and this form at −1 is at most metastable."], "note_on_the_runs": "A run of rough relaxations has up to four, with the time of all and the steps of the longest.", "run_times": ["rough r²SCAN relaxations of a search, in our DFT code, 28 runs (168 atoms): 93 to 1,919 s each on 4 vCPUs (AMD EPYC, Intel Xeon).", "relaxations with a learned potential, and not DFT (168 atoms): 7 s on one shared H100.", "r²SCAN relaxation and single point, in our DFT code, 2 runs (168 atoms): 438 to 752 s each on 8 vCPUs (Intel Xeon).", "single points in HSE06, DD-PBE0, HISS, with the search for lower states, in our DFT code, 2 runs (168 atoms): 43 to 51 s each on one H100.", "HSE06 relaxation and single point, in our DFT code, 2 runs (168 atoms): 24 to 27 s each on one H100.", "r²SCAN force constants by finite differences, in our DFT code, 3 runs (168 atoms): 267 to 355 s each on 8 vCPUs (AMD EPYC, Intel Xeon).", "the molecule F₂ in each method, with its modes, in our DFT code (2 atoms): 147 s on 8 vCPUs (AMD EPYC).", "the molecule O₂ in each method, in our DFT code (2 atoms): 53 s on one H100.", "rough r²SCAN relaxations of a search, in our DFT code (168 atoms): 49 s on 8 vCPUs (AMD EPYC).", "r²SCAN relaxation and single point, in our DFT code (168 atoms): 19 s on one H200.", "single points in HSE06, DD-PBE0, HISS, with the search for lower states, in our DFT code (168 atoms): 63 s on one H200.", "HSE06 relaxation and single point, in our DFT code (168 atoms): 26 s on one H200.", "single points in r²SCAN, HSE06, DD-PBE0, HISS, with the search for lower states, in our DFT code (168 atoms): 133 s on one H200.", "single points in HSE06, with the search for lower states, in our DFT code (168 atoms): 43 s on one H200."]}